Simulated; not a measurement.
{"formula": "Ca2Mg(CO3)3", "space_group": "P31c", "property": "effective masses", "method": {"name": "r²SCAN without spin–orbit coupling or phonons, as the bare bands' conductivity masses, averaged over each edge's carriers at 300 K", "program": "The DFT code and BoltzTraP2 26.3.1", "known_error": "We have no test on bands as narrow as its holes', whose masses depend strongly on the functional, and whose real carriers often hop as small polarons, while in our tests the electrons' masses of 12 semiconductors were 8% off HSE06's."}, "notes": ["A carrier's mass is the harmonic mean over directions.", "The distance to the next band is the least at one k-point, among the states within 0.1 eV of the edge.", "Values are capped at 50 mₑ. A heavier mass is only rough, and the interpolation's noise can make it far too light.", "The remaining notes are on the crystal's structure and ground state.", "The gap in r²SCAN is typically 20 to 30% too narrow, by our tests."], "values": {"electron_mass_mₑ": 2.4, "electron_masses_by_direction_mₑ": {"in the ab plane": 1.7, "along c": 8.9}, "electron_density_of_states_mass_mₑ": 2.3, "effective_density_of_conduction_states_at_300_K_per_cm3": 8.9e+19, "conduction_bottom_at": "Γ", "distance_to_the_next_conduction_band_eV": 0.0, "hole_mass_mₑ": 7.3, "hole_masses_by_direction_mₑ": {"in the ab plane": 4.9, "along c": "over 50"}, "hole_density_of_states_mass_mₑ": 16, "effective_density_of_valence_states_at_300_K_per_cm3": 1.6e+21, "valence_top_at": "H", "distance_to_the_next_valence_band_eV": 0.0}, "structure": {"cell": {"a": 4.843, "c": 16.598}, "sites": [["Ca", "2a", 0, 0, 0], ["Ca", "2b", "1/3", "2/3", 0.1816], ["Mg", "2b", "1/3", "2/3", 0.8394], ["C", "2a", 0, 0, 0.2667], ["C", "2b", "1/3", "2/3", 0.4115], ["C", "2b", "1/3", "2/3", 0.5936], ["O", "6c", 0.0389, 0.2827, 0.7657], ["O", "6c", 0.0516, 0.6305, 0.4129], ["O", "6c", 0.0725, 0.6752, 0.5933]], "relaxed_in": "r²SCAN", "starting_structure": "a calculated one from the Materials Project"}, "ground_state": {"method": "r²SCAN", "program": "dft", "energy_above_hull_meV_per_atom": 12, "magnetic_order": "none"}, "notes_on_the_results": {"notes": ["Holes, whose edge lies at H: 4.87 mₑ in the ab plane and 2700 along c, with a harmonic mean of 7.29. Their density-of-states mass, with all bands and valleys, is 15.7 mₑ. Two bands meet at the edge."]}, "run_times": {"this_property": ["r²SCAN single point with band energies, 5 runs (30 atoms, 48 k-points): from 14 s (bands at 24 k-points) to 2.4 min (bands at 320 k-points) on 16 vCPUs (AMD EPYC), summing to 5.2 min.", "r²SCAN single point with band energies (30 atoms, 48 k-points, bands at 1 k-point): 28 s on 4 vCPUs (AMD EPYC).", "BoltzTraP2, band interpolation and Boltzmann transport (30 atoms, 10 bands, 141 irreducible k-points): 5 s on 4 vCPUs (AMD EPYC).", "Together these used 85 vCPU-minutes."]}}